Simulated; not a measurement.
{"formula": "Sr2AgAu", "space_group": "Pmc2_1", "property": "Bader charges", "method": {"name": "r²SCAN, with Bader's analysis of the density", "program": "our DFT code", "known_error": "In our tests on over 100 crystals, our DFT code's and VASP's mean charges of an element differed by 0.01 e in the median, and by about 0.3 e at most, in perchlorates, where our DFT code's match a calculation with all the electrons."}, "notes": ["A Bader charge is not an oxidation state: in a salt it's usually smaller, and in an alloy it also counts how the atoms share the space.", "Our own script averages the atoms' charges, and gives any maximum of the density on a bond between two like atoms of a non-metal or metalloid to those atoms.", "Electrons between the atoms, as in an electride, count as an atom's unless the density has a maximum there.", "The values leave out spin–orbit coupling."], "values": {"mean_charges_e": {"Sr": 1.32, "Ag": -1.13, "Au": -1.5}, "mean_basin_volumes_Å3": {"Sr": 22.3, "Ag": 36.9, "Au": 39.9}}, "structure": {"cell": {"a": 4.732, "b": 6.273, "c": 8.176}, "sites": [["Sr", "2a", 0, 0.1128, 0], ["Sr", "2b", 0.5, 0.377, 0.3622], ["Ag", "2a", 0, 0.377, 0.6479], ["Au", "2b", 0.5, 0.1249, 0.7185]], "relaxed_in": "r²SCAN", "starting_structure": "a calculated one from the Open Quantum Materials Database"}, "ground_state": {"method": "r²SCAN", "program": "our DFT code", "energy_above_hull_meV_per_atom": 0, "magnetic_order": "none"}, "run_times": {"this_property": ["Our DFT code, r²SCAN single point with Bader charges (8 atoms, 336 k-points): 43 s on 4 vCPUs (AMD EPYC)."]}}